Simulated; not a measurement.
{"reaction": "[Ga(H₂O)₆]³⁺ + P₂O₇⁴⁻ ⇌ [Ga(HP₂O₇)(OH)(H₂O)₃]⁻ + 2 H₂O", "what": "Binding of P₂O₇⁴⁻, to give Ga(III) with 1 × pyrophosphate, at a net charge of −1", "ligand": {"name": "pyrophosphate", "as_a_neutral_molecule": "H₄P₂O₇", "SMILES_without_its_movable_protons,_and_with_its_donors_numbered": "[O-:1]P([O-:2])(=[O:3])OP([O-:4])([O-:5])=[O:6]"}, "about": "An equilibrium in water at 25 °C and infinite dilution, of the sort that decides what wet etches, cleans and polishes dissolve and keep in solution. A complex here has one central atom, and is given in its lowest form found, with whatever number of bound waters that has. Ions and ligands are crossed to fill series, so many of these species would really precipitate, polymerise or react further, or form too slowly to be seen, and none of that is considered.", "series": ["Binding of P₂O₇⁴⁻, to give M(III) with 1 × pyrophosphate, at a net charge of −1", "Binding of L, with a charge of −4, to give Ga(III) with 1 × L, at a net charge of −1", "Binding of P₂O₇⁴⁻, to give Ga(III) with n × pyrophosphate, at a net charge of +3 − 4n"], "method": {"solvent": "There are two models of the water, both inside a continuum. The fuller one gives each solute 12 explicit outer waters, beyond any that are bound to its centre. The other has no outer waters. The continuum has no hydrogen bonds, and hydrates small or highly charged ions too weakly, so without outer waters a reaction that neutralises charge is often too favourable by many powers of ten.", "structures": "The learned potential OrbMol-v2, with a cheap continuum and corrections from DFT, searched the number of bound waters, the donors, the protons' places, the shape and the conformation. The lowest forms were then relaxed in B3LYP-D4 by PySCF, in C-PCM water with SMD's radii, with def2-SVP on H to F, def2-TZVP on heavier atoms (less the main groups' f functions), and diffuse functions on N, chalcogens and halogens. They were ranked by their free energy in ωB97M-V, the main method, less 8 kJ/mol for each bound water, which is our estimate of its gain from outer waters. The lowest was given outer waters, as were any close second and any likely form with one or two more bound waters, which may last only among outer ones. The lowest of those was then taken, by that method and the potential's vibrations, or by DFT's own where those were in doubt. It's used in every method. The model with no outer waters uses the form from which that cluster was begun, which needn't be its own lowest. Except under its clusters, a species is described below as it is with no outer waters.", "outer_waters": "The learned potential searched about 250 arrangements of the outer waters on that form, and B3LYP-D4 relaxed the whole of the likeliest cluster in which the solute keeps its protons and ligands. Its vibrations are from one-sided differences of DFT's forces, less the potential's estimate of their anharmonic error. A solute X has the chemical potential of X(H₂O)₁₂, less that of (H₂O)₁₂ at a twelfth of the liquid's concentration. One minimum so stands for the liquid's many arrangements. Bound waters may come off as it relaxes, which leaves more than 12 outer ones, and those further ones are subtracted at water's own chemical potential. The solute's conformation isn't searched again among the waters, so it may keep an inner hydrogen bond that they would really open. A free ligand, or an ion with only water's ligands, usually has the mean of two or three independent searches. Any CCSD(T) value with outer waters is ωB97M-V's, plus what CCSD(T) changes in the reaction without them, in which each proton is for this counted as H₃O⁺ less H₂O. There is none if a species has another form among the waters.", "free_energies": "All methods share the terms for nuclear motion: a rigid rotor with B3LYP-D4's unscaled harmonic vibrations, from differences of its forces, with Grimme's free-rotor entropy for modes under about 100 cm⁻¹. Small imaginary wavenumbers, which waters' nearly free turns often give, count as real. The terms include the spin's multiplicity and the symmetry number, which for a complex and its clusters is that of its donors on the nearest ideal polyhedron, halved if it's chiral and its ligand isn't. A linear complex has the whole molecule's, if that is larger. Other forms, conformers and orbital degeneracy aren't counted. Solutes are at 1 mol/L, and water is the pure liquid.", "energies": "Final energies are single points by PySCF, in the def2-TZVPD basis with density fitting, in SMD's continuum of water at 25 °C, with SMD18's radii for Br and I and at least 2 Å for each metal. Elements past Kr have def2's scalar-relativistic core potentials, and there is no other relativity, no spin–orbit coupling and no counterpoise correction. The second continuum is C-PCM, with 1.2 times the van der Waals radii (1.32 Å for H, and at least 2.4 Å for metals) and no surface tensions. The values in a vacuum are on the same structures. There most ions with two or more negative charges don't bind their last electrons, which only the basis holds in.", "water": "With outer waters, a water molecule's chemical potential is the step from (H₂O)₁₂ to (H₂O)₁₃, by the means of about 16 searches of each. Without them, it's that of one molecule in the continuum, at 55.34 mol/L.", "properties": "Charges, spins and Wiberg's bond orders are of ωB97M-V's orbitals in SMD, in intrinsic atomic orbitals that are built on the free atoms' Hartree–Fock orbitals. The frontier levels are that calculation's too, where the lowest empty one is often a diffuse state, and the dipole is about the centre of mass.", "tests": "Of 464 species that were searched again with twice the starts, 13 came out over 14 kJ/mol lower with outer waters, which is 2.5 powers of ten in a constant, and 13 as much higher. The largest fall was 25 kJ/mol. Of 925 searches of outer waters on ions that had several, 1 ended over 25 kJ/mol above their middle one, or the lower of two. Such a stray is left out, but wouldn't be noticed in a complex with a ligand, which nearly always has only one. In 189 reactions with no outer waters, ωB97M-V/def2-QZVPPD was 2.9 kJ/mol from the main method on average (4.2% of their free energies' mean size). In 189 reactions with no outer waters, ωB97M-V by Psi4 was 0.9 kJ/mol from the main method on average (1.3% of their free energies' mean size).", "runs": "The runs below include those on rival forms, whose warnings needn't apply to the forms that are used."}, "results": [{"model": "with 12 outer waters", "equation": "[Ga(H₂O)₆]³⁺ + P₂O₇⁴⁻ ⇌ [Ga(HP₂O₇)(OH)(H₂O)₃]⁻ + 2 H₂O", "known_error": "Against 553 binding constants that were measured, or follow from measured constants, ωB97M-V's values with 12 outer waters were 2.5 powers of ten off on average (50% of their mean size), with a mean error of +1.8. The other methods' average misses were: PBE0-D3(BJ) 3.3, r²SCAN-D4 2.9, CCSD(T) 2.5 (on 131). Between like-charged cases that differ only in the ion or the ligand, the 2741 changes were off by 67% of their measured mean size, and 92% of the 1754 of a power of ten or more had the right sign. Within one oxidation state, the 2708 changes were off by 67% of their measured mean size, and 92% of the 1736 of a power of ten or more had the right sign. The check of ωB97M-V, whose marks were 2 powers of ten, 50% and 85%, was missed. For the 172 with a ligand that we class, like this one, as binding by two donors, the mean error was +2.3, with a standard deviation of 1.8. For the 6 with this case's charges, the mean error was +11.4, with a standard deviation of 2.8. For the 7 with this ion, the mean error was +3.3, with a standard deviation of 3.2. For the 2 with this ligand, the mean error was +4.5.", "scatter": "Independent searches of one solute's outer waters scatter by about 6 kJ/mol, which here is a standard deviation of about 1.3 in the value.", "log₁₀ K of binding": {"ωB97M-V": 15.3, "PBE0-D3(BJ)": 16.8, "r²SCAN-D4": 15.0}, "agreement": "The 3 methods agree in sign, and span 1.8, or 12% of ωB97M-V's value. They share the structures and the model of the water, whose errors aren't in that spread."}, {"model": "with no outer waters", "equation": "[Ga(H₂O)₆]³⁺ + P₂O₇⁴⁻ ⇌ [Ga(HP₂O₇)(OH)(H₂O)₃]⁻ + 2 H₂O", "known_error": "Against 553 binding constants that were measured, or follow from measured constants, ωB97M-V's values with no outer waters were 9.3 powers of ten off on average (185% of their mean size), with a mean error of +9.3. The other methods' average misses were: PBE0-D3(BJ) 10.0, r²SCAN-D4 10.1, LC-ωPBE-D3(BJ) 10.4, CCSD(T) 9.1 (on 188). Between like-charged cases that differ only in the ion or the ligand, the 2741 changes were off by 121% of their measured mean size, and 93% of the 1754 of a power of ten or more had the right sign. Within one oxidation state, the 2708 changes were off by 120% of their measured mean size, and 93% of the 1736 of a power of ten or more had the right sign. The check of ωB97M-V, whose marks were 2 powers of ten, 50% and 85%, was missed. For the 172 with a ligand that we class, like this one, as binding by two donors, the mean error was +9.8, with a standard deviation of 4.6. For the 6 with this case's charges, the mean error was +37.6, with a standard deviation of 11.6. For the 7 with this ion, the mean error was +16.2, with a standard deviation of 8.6. For the 2 with this ligand, the mean error was +19.2.", "log₁₀ K of binding": {"ωB97M-V": 47.3, "PBE0-D3(BJ)": 49.1, "r²SCAN-D4": 49.1, "LC-ωPBE-D3(BJ)": 48.1}, "agreement": "The 4 methods agree in sign, and span 1.8, or 4% of ωB97M-V's value. They share the structures and the model of the water, whose errors aren't in that spread.", "in_another_continuum": {"ωB97M-V in C-PCM": 75.9}}], "free_energy's_parts_kJ_per_mol": {"ωB97M-V energy in a vacuum": -4852.3, "ωB97M-V SMD solvation": 4595.4, "B3LYP-D4 nuclear motion, with spin and symmetry": -12.9, "total with no outer waters": -269.8, "ωB97M-V change to the model with outer waters": 182.4, "total with 12 outer waters": -87.4}, "species": [{"species": "[Ga(H₂O)₆]³⁺", "spin": "singlet", "coordination_number": 6, "shape": "octahedral", "bonds_to_the_centre": [{"donor": "H₂O", "B3LYP-D4_lengths_Å": [1.991, 1.992, 1.993, 1.997, 1.997, 1.997], "ωB97M-V_bond_orders": [0.4, 0.4, 0.4, 0.41, 0.41, 0.41]}], "ωB97M-V_charges_e": {"Ga": 1.45, "H₂O, on average": 0.26}, "most_positive_proton": {"on": "O", "ωB97M-V_charge_e": 0.459, "B3LYP-D4_bond_length_Å": 0.974}, "ωB97M-V_levels_eV": {"highest filled": -13.334, "lowest empty": 0.024}, "ωB97M-V_dipole_D": 5.44, "ωB97M-V_SMD_solvation_energy_kJ_per_mol": -2002.0, "B3LYP-D4_zero_point_energy_kJ_per_mol": 399.4, "symmetry_number": 24, "searched": {"relaxations by the learned potential": 264, "constitutions ranked by DFT": 7, "forms that DFT began to relax": 4}, "its_clusters_with_outer_waters": [{"hydrogen_bonds_given_to_the_outer_waters": 12, "hydrogen_bonds_taken_from_them": 1, "ωB97M-V_charge_on_them_e": 1.03, "B3LYP-D4_bonds_to_the_centre_Å": {"H₂O": [1.981, 1.985, 1.989, 1.994, 2.031, 2.034]}, "ωB97M-V_chemical_potential_less_that_with_no_outer_waters_kJ_per_mol": -91.6}, {"hydrogen_bonds_given_to_the_outer_waters": 12, "hydrogen_bonds_taken_from_them": 2, "ωB97M-V_charge_on_them_e": 1.04, "B3LYP-D4_bonds_to_the_centre_Å": {"H₂O": [1.981, 1.982, 1.991, 1.997, 2.013, 2.026]}, "ωB97M-V_chemical_potential_less_that_with_no_outer_waters_kJ_per_mol": -92.7}, {"hydrogen_bonds_given_to_the_outer_waters": 12, "hydrogen_bonds_taken_from_them": 1, "ωB97M-V_charge_on_them_e": 1.04, "B3LYP-D4_bonds_to_the_centre_Å": {"H₂O": [1.988, 1.988, 1.991, 1.993, 2.008, 2.031]}, "ωB97M-V_chemical_potential_less_that_with_no_outer_waters_kJ_per_mol": -103.5}]}, {"species": "P₂O₇⁴⁻", "spin": "singlet", "ωB97M-V_most_negative_donor's_charge_e": -1.22, "ωB97M-V_levels_eV": {"highest filled": -8.695, "lowest empty": 1.201}, "ωB97M-V_dipole_D": 1.78, "ωB97M-V_SMD_solvation_energy_kJ_per_mol": -3196.1, "B3LYP-D4_zero_point_energy_kJ_per_mol": 72.6, "symmetry_number": 2, "searched": {"relaxations by the learned potential": 220, "constitutions ranked by DFT": 1, "forms that DFT began to relax": 5}, "its_clusters_with_outer_waters": [{"hydrogen_bonds_given_to_the_outer_waters": 0, "hydrogen_bonds_taken_from_them": 14, "ωB97M-V_charge_on_them_e": -1.09, "ωB97M-V_chemical_potential_less_that_with_no_outer_waters_kJ_per_mol": -116.8}, {"hydrogen_bonds_given_to_the_outer_waters": 0, "hydrogen_bonds_taken_from_them": 16, "ωB97M-V_charge_on_them_e": -1.15, "ωB97M-V_chemical_potential_less_that_with_no_outer_waters_kJ_per_mol": -116.4}, {"hydrogen_bonds_given_to_the_outer_waters": 0, "hydrogen_bonds_taken_from_them": 14, "ωB97M-V_charge_on_them_e": -1.08, "ωB97M-V_chemical_potential_less_that_with_no_outer_waters_kJ_per_mol": -119.3}]}, {"species": "[Ga(HP₂O₇)(OH)(H₂O)₃]⁻", "spin": "singlet", "coordination_number": 6, "shape": "octahedral", "opposite_each_other": ["H₂O and OH", "H₂O and phosphoryl O of HP₂O₇", "H₂O and phosphoryl O of HP₂O₇"], "bonds_to_the_centre": [{"donor": "phosphoryl O of HP₂O₇", "B3LYP-D4_lengths_Å": [1.953, 1.978], "ωB97M-V_bond_orders": [0.48, 0.45]}, {"donor": "OH", "B3LYP-D4_lengths_Å": [1.907], "ωB97M-V_bond_orders": [0.56]}, {"donor": "H₂O", "B3LYP-D4_lengths_Å": [2.051, 2.064, 2.082], "ωB97M-V_bond_orders": [0.37, 0.34, 0.34]}], "ωB97M-V_charges_e": {"Ga": 1.29, "HP₂O₇": -2.35, "H₂O, on average": 0.18, "OH": -0.49}, "the_ligands'_movable_protons_are_on": {"phosphoryl O": 1}, "most_positive_proton": {"on": "O", "ωB97M-V_charge_e": 0.445, "B3LYP-D4_bond_length_Å": 0.973}, "ωB97M-V_levels_eV": {"highest filled": -10.064, "lowest empty": 0.481}, "ωB97M-V_dipole_D": 31.61, "ωB97M-V_SMD_solvation_energy_kJ_per_mol": -541.1, "B3LYP-D4_zero_point_energy_kJ_per_mol": 344.1, "symmetry_number": 1, "searched": {"relaxations by the learned potential": 264, "constitutions ranked by DFT": 32, "forms that DFT began to relax": 9}, "other_forms": [{"form": "[Ga(H₂P₂O₇)(OH)₂(H₂O)₂]⁻", "spin": "singlet", "shape": "octahedral", "donors": {"phosphoryl O of H₂P₂O₇": 2, "H₂O": 2, "OH": 2}, "the_ligands'_movable_protons_are_on": {"phosphoryl O": 2}, "free_energy_above_it_with_no_outer_waters_kJ_per_mol": {"ωB97M-V": 2.4, "PBE0-D3(BJ)": 1.1, "r²SCAN-D4": 0.1, "LC-ωPBE-D3(BJ)": 2.5}}, {"form": "[Ga(HP₂O₇)(OH)(H₂O)₂]⁻", "spin": "singlet", "shape": "trigonal bipyramidal", "donors": {"phosphoryl O of HP₂O₇": 2, "OH": 1, "H₂O": 2}, "the_ligands'_movable_protons_are_on": {"phosphoryl O": 1}, "free_energy_above_it_with_no_outer_waters_kJ_per_mol": {"ωB97M-V": 6.3, "PBE0-D3(BJ)": 2.5, "r²SCAN-D4": 11.8, "LC-ωPBE-D3(BJ)": 1.6}}], "B3LYP-D4_harmonic_wavenumbers_cm⁻¹": "66 88 93 109 122 150 152 173 179 193 204 214 227 228 260 266 297 310 319 332 364 378 390 416 447 468 475 487 496 502 521 534 562 600 667 681 686 726 798 860 898 929 961 1008 1040 1093 1187 1214 1371 1578 1580 1602 2599 2781 3725 3732 3781 3800 3807 3810", "B3LYP-D4_atoms_Å": "Ga 0.000 0.000 0.000; O 1.451 1.245 -0.398; P 1.548 2.007 -1.751; O 1.416 1.027 -2.904; O 2.678 2.981 -1.801; O 0.164 2.929 -1.768; P -1.273 2.522 -1.164; O -1.256 3.028 0.337; O -2.329 3.195 -1.956; O -1.303 0.987 -1.113; O 1.386 -1.221 0.961; O -1.373 -1.509 0.309; O 0.445 -1.045 -1.708; O -0.601 0.876 1.584; H 1.121 -1.527 1.846; H 2.248 -0.785 1.074; H -1.146 -2.385 -0.049; H -1.610 -1.647 1.242; H 0.856 -0.336 -2.317; H 1.124 -1.727 -1.578; H 0.118 0.982 2.223; H -0.990 2.262 0.972", "its_clusters_with_outer_waters": [{"hydrogen_bonds_given_to_the_outer_waters": 5, "hydrogen_bonds_taken_from_them": 8, "ωB97M-V_charge_on_them_e": -0.07, "B3LYP-D4_bonds_to_the_centre_Å": {"phosphoryl O of HP₂O₇": [1.962, 2.004], "OH": [1.95], "H₂O": [2.014, 2.031, 2.056]}, "ωB97M-V_chemical_potential_less_that_with_no_outer_waters_kJ_per_mol": -49.1}], "the_first_cluster's_B3LYP-D4_atoms_Å": "Ga 0.000 0.000 0.000; O 0.927 1.583 -0.695; P 0.541 2.366 -1.959; O 0.455 1.433 -3.161; O 1.354 3.613 -2.148; O -1.003 2.874 -1.671; P -2.089 2.151 -0.728; O -1.846 2.710 0.725; O -3.438 2.528 -1.239; O -1.755 0.661 -0.708; O 1.843 -0.648 0.557; O -0.802 -1.764 0.548; O 0.131 -0.895 -1.846; O -0.381 0.855 1.711; H 1.838 -1.263 1.348; H 2.445 0.125 0.792; H -0.246 -2.541 0.247; H -0.900 -1.829 1.530; H 0.187 -0.147 -2.499; H 0.981 -1.395 -1.941; H 0.435 1.245 2.059; H -1.255 2.046 1.257; O -5.284 0.453 -1.467; H -4.635 1.185 -1.369; H -4.738 -0.347 -1.480; O 2.848 0.136 -3.648; H 1.997 0.630 -3.541; H 2.920 -0.065 -4.593; O -3.702 2.736 -3.979; H -4.239 1.969 -4.231; H -3.616 2.665 -2.998; O 0.311 4.889 -4.467; H 0.736 4.539 -3.655; H -0.251 4.139 -4.765; O 2.633 -1.959 -1.809; H 2.664 -1.475 -0.958; H 2.853 -1.286 -2.495; O -0.782 -1.305 3.212; H -0.727 -0.382 2.838; H -1.504 -1.318 3.857; O -1.153 2.547 -5.114; H -2.049 2.601 -4.707; H -0.604 2.068 -4.450; O 3.382 1.395 1.206; H 3.511 2.061 0.476; H 4.275 1.149 1.489; O 0.723 -3.756 -0.387; H 1.408 -3.340 -0.944; H 1.217 -4.209 0.315; O 3.783 3.193 -0.804; H 4.251 2.618 -1.454; H 2.930 3.409 -1.247; O 1.779 -2.207 2.718; H 1.754 -3.147 2.481; H 0.876 -2.002 3.051; O 5.006 1.485 -2.607; H 4.243 0.991 -2.995; H 5.518 0.816 -2.128"}], "run_times": ["a search by a learned potential (OrbMol-v2, with a cheap continuum), with single points by B3LYP-D4 in C-PCM water in PySCF, 2 runs (3 to 22 atoms): 18 to 231 s each on 8 vCPUs (AMD EPYC).", "relaxation of the likeliest forms by B3LYP-D4 in C-PCM water, in PySCF, 2 runs (9 to 19 atoms): 200 to 287 s each on 8 vCPUs (AMD EPYC).", "a search by a learned potential (OrbMol-v2, with a cheap continuum), with single points and forces by B3LYP-D4 in C-PCM water in PySCF (22 atoms): 124 s on 8 vCPUs (Intel Xeon).", "relaxation of the likeliest forms by B3LYP-D4 in C-PCM water, in PySCF (3 atoms): 17 s on 4 vCPUs (AMD EPYC).", "vibrations by B3LYP-D4 in C-PCM water, in PySCF, 2 runs (3 to 9 atoms): 5 to 274 s each on 4 vCPUs (AMD EPYC).", "def2-TZVPD single points in PySCF, in four functionals in SMD water, and in ωB97M-V also in C-PCM and a vacuum, 7 runs (3 to 19 atoms): 11 to 903 s each on 4 vCPUs (AMD EPYC, Intel Xeon).", "vibrations by B3LYP-D4 in C-PCM water, in PySCF, 4 runs (19 to 22 atoms): 291 to 1,010 s each on 16 vCPUs (AMD EPYC, Intel Xeon).", "a search of outer waters by a learned potential (OrbMol-v2, with a cheap continuum), 8 runs (45 to 58 atoms): 715 to 1,161 s each on 32 vCPUs (AMD EPYC, Intel Xeon).", "relaxation with outer waters by B3LYP-D4 in C-PCM water, in PySCF, 6 runs (45 to 55 atoms): 715 to 1,776 s each on 16 vCPUs (AMD EPYC, Intel Xeon).", "vibrations with outer waters by B3LYP-D4 in C-PCM water, in PySCF, 16 runs (45 to 58 atoms): 1,165 to 2,725 s each on 32 vCPUs (AMD EPYC, Intel Xeon).", "def2-TZVPD single points in PySCF, in three functionals in SMD water, 6 runs (45 to 55 atoms): 686 to 1,044 s each on 16 vCPUs (AMD EPYC, Intel Xeon).", "a search by a learned potential (OrbMol-v2, with a cheap continuum), with single points by B3LYP-D4 in C-PCM water in PySCF (9 atoms): 36 s on 16 vCPUs (Intel Xeon).", "a search by a learned potential (OrbMol-v2, with a cheap continuum), with single points and forces by B3LYP-D4 in C-PCM water in PySCF (25 atoms): 852 s on 16 vCPUs (AMD EPYC).", "relaxation of the likeliest forms by B3LYP-D4 in C-PCM water, in PySCF (22 atoms): 863 s on 16 vCPUs (AMD EPYC).", "def2-TZVPD single points in PySCF, in four functionals in SMD water, and in ωB97M-V also in C-PCM and a vacuum, 3 runs (22 atoms): 612 to 651 s each on 8 vCPUs (AMD EPYC).", "relaxation with outer waters by B3LYP-D4 in C-PCM water, in PySCF, 2 runs (58 atoms): 1,513 to 1,665 s each on 32 vCPUs (AMD EPYC, Intel Xeon).", "def2-TZVPD single points in PySCF, in three functionals in SMD water, 2 runs (58 atoms): 850 to 1,658 s each on 32 vCPUs (AMD EPYC)."]}